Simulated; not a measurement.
{"formula": "AgIr(SO4)2", "space_group": "C2/m", "property": "point defect", "of": {"defect": "Ir on Ag's site"}, "method": {"name": "HSE06 supercell at one k-point, with the atoms held where r²SCAN left them after a search in PBEsol, and corrected for its size", "program": "VASP 6.6.1, with our DFT code for the band gap and the permittivities, and pydefect 0.10.1 for the correction"}, "notes": ["Charges from +4 to 0 were calculated, in a supercell of 96 atoms whose images lie 10.5 Å apart. There, at one mean-value k-point, away from Γ, VASP relaxed 18 defect structures with PBEsol, and then, with r²SCAN, the best at each charge that the defect held. A relaxation stops, often at its first step in the second functional, once it is predicted to gain under 4 meV more in the first or 8 meV in the second, and that gain is counted. One that runs out of steps may have up to 50 meV left. The size correction (after Kumagai and Oba) uses a static permittivity of 5.0 to 9.9 by axis.", "Each charge's spin was chosen at a k-point that splits degenerate levels, and in PBEsol unless another came close there, so a higher one may be the true one. Only the nearest neighbours are listed, so longer bonds may be left out.", "In such a compound of Ir, HSE06's gap may be too wide as well as too narrow, and the levels' depths err with it.", "The remaining notes are on the crystal's structure and ground state.", "r²SCAN puts Cu's and Ag's filled d levels too high, so such a compound's gap is typically 0.8 to 1.5 eV too narrow, and can close."], "caution": "Some of these results are doubtful; see the notes after them.", "values": {"host_band_gap_eV": 3.62, "stable_charges": [1, 0], "further_charges_may_be_stable": true, "transition_levels": [{"charges": "+1/0", "above_valence_band_eV": 1.69, "below_conduction_band_eV": 1.93}]}, "structure": {"cell": {"a": 7.971, "b": 5.164, "c": 7.334, "beta": 93.21}, "sites": [["Ag", "2a", 0, 0, 0], ["Ir", "2c", 0, 0, 0.5], ["S", "4i", 0.3666, 0, 0.7143], ["O", "4i", 0.2544, 0, 0.5464], ["O", "4i", 0.2884, 0, 0.8865], ["O", "8j", 0.0209, 0.2643, 0.2932]], "relaxed_in": "r²SCAN", "starting_structure": "a calculated one, made by putting other elements into a structure from the Materials Project or the Crystallography Open Database and relaxing it with the learned potential PET-OMat"}, "ground_state": {"method": "r²SCAN", "program": "our DFT code", "energy_above_hull_meV_per_atom": 0, "magnetic_order": "none"}, "notes_on_the_results": {"notes": ["VASP then ran HSE06 on three of the defect's structures and on the perfect cell, with the atoms held. Those are the states that were stable in r²SCAN or might become so, with any other spin that lay lowest in PBEsol but that neither of the two could hold, and the hybrid hasn't tested any other charge. The valence-band top is the perfect cell's highest level, moved by r²SCAN's step from its k-point to the true top, and the gap of 3.6 eV is HSE06's by our DFT code. These values leave out spin–orbit coupling, which hardly changes the ground state's gap.", "As the Fermi level rises through the gap, the defect's charge goes from +1 to 0. (+1/0) lies 1.69 eV above the valence-band top and 1.93 eV below the conduction-band bottom. No negative state was found to be stable in the gap.", "Counting from the valence-band top, the study from r²SCAN's energies, in the same gap, has (+2/+1) at 0.27 eV; (+1/0) at 1.70 eV.", "At a charge of +1, with one unpaired electron and 91% of the atoms' spin on one Ir, it has 6 O at 2.20 to 2.54 Å, where Ag had 6 O at 2.49 to 2.54 Å. At a charge of 0, with two unpaired electrons and 90% of the atoms' spin on one Ir, it has 6 O at 2.37 to 2.47 Å, where Ag had 6 O at 2.49 to 2.54 Å.", "Where Ir has a partly filled d or f shell, its levels are less sure, since its structures and spins come from semilocal functionals, and a hybrid too can misplace such a shell. No run was made at a negative charge, since the search stops where PBEsol shows no level of the defect's own for more electrons, so such a state isn't ruled out."], "on_the_method": {"known_error": "This sort of defect wasn't checked systematically, but donors' levels deeper than 0.1 eV were 0.3 eV from measured ones on average, and anion vacancies' 0.5 eV."}}, "run_times": {"this_property": ["Our DFT code, r²SCAN single point (12 atoms, 64 k-points): 7 s on 4 vCPUs (Intel Xeon 6975P-C).", "Our DFT code, HSE06 single point with band energies (12 atoms, 64 k-points, bands at 3 k-points): 55 s on 16 vCPUs (Intel Xeon).", "Our DFT code, r²SCAN single point with band energies (12 atoms, 147 k-points, bands at 4 k-points): 7 s on 4 vCPUs (AMD EPYC 9R45).", "Our DFT code, r²SCAN DFPT Γ-point phonons, permittivity and Born charges with their ground state (12 atoms, 96 k-points, further k-points of its own for the field's response): 40 s on 16 vCPUs (AMD EPYC).", "pydefect, finite-size charge corrections, 15 runs: 2 to 4 s each on 4 vCPUs, summing to 37 s.", "Its runs, timed or not, include those on the perfect crystal, and the semilocal search for the defect's structures."]}}